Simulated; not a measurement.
{"formula": "KCe2Ag3S6", "space_group": "C2/m", "property": "spin–orbit splittings at the band edges", "method": {"name": "r²SCAN with spin–orbit coupling", "program": "dft", "known_error": "In our tests on 11 semiconductors with no atom heavier than tellurium, r²SCAN's split-off energies were typically 5% under the measured ones (in Carrier and Wei, arXiv:cond-mat/0403409), while its gaps are usually too narrow, and its spin splittings have had only one test against measurement (Sakano et al., arXiv:1205.3005)."}, "notes": ["The bands, and so the gap, were made self-consistent with spin–orbit coupling, with no atom moved.", "The crystal has an inversion, which with time reversal keeps every level twofold, so no band's spins are split.", "Coordinates of k are in the reciprocal axes of the conventional cell.", "The remaining notes are on the crystal's structure and ground state.", "r²SCAN leaves the 4f electron of trivalent Ce at the Fermi level, which can make an insulator a metal. A partly filled 4f shell has several states in r²SCAN, and a calculation can end in one that is up to 0.1 eV per atom above the lowest.", "r²SCAN+rVV10 puts Cu's and Ag's filled d levels too high, so such a compound's gap is typically 0.6 to 1.1 eV too narrow, and can close."], "caution": "The crystal's structure or ground state is in some doubt; see the notes after the results.", "structure": {"cell": {"a": 15.776, "b": 4.166, "c": 8.566, "beta": 95.41}, "sites": [["K", "2a", 0, 0, 0], ["Ag", "2c", 0, 0, 0.5], ["Ag", "4i", 0.3401, 0, 0.2291], ["Ce", "4i", 0.3363, 0, 0.6696], ["S", "4i", 0.1659, 0, 0.5498], ["S", "4i", 0.1886, 0, 0.1346], ["S", "4i", 0.4982, 0, 0.2725]], "relaxed_in": "r²SCAN+rVV10", "starting_structure": "a calculated one from the Alexandria database"}, "values": {"r²SCAN_gap_without_the_coupling_eV": 0.6, "r²SCAN_gap_with_the_coupling_eV": 0.48, "valence_top_at": "zone-boundary point k = (1, 0, −0.5)", "conduction_bottom_at": "near k = (0.78, 0.44, 0)", "valence_spin_splitting_meV": 0, "valence_spin_splitting_coefficient_α_eV_Å": 0, "conduction_spin_splitting_meV": 0, "conduction_spin_splitting_coefficient_α_eV_Å": 0}, "ground_state": {"method": "r²SCAN+rVV10", "program": "dft", "energy_above_hull_meV_per_atom": 89, "magnetic_order": "none"}, "notes_on_the_results": {"notes": ["Without the coupling, neither edge is a threefold level that lies clear of the other bands, so no split-off energy is given.", "The remaining notes are on the crystal's structure and ground state.", "Its Ce comes out tetravalent, with no moment, which is doubtful in a compound without N, O, F or Cl: in our tests Ce was trivalent in all 30 such compounds that had a gap and a measured structure, though most of their formulas ask for that. So the real crystal, if it exists, may have moments on Ce, and then a narrower gap or none, whatever the method's usual error."]}, "run_times": {"this_property": ["r²SCAN single point, 2 runs (12 atoms): 21 s (36 k-points) and 49 s (150 k-points) on 4 vCPUs (Intel Xeon).", "r²SCAN single point with band energies (12 atoms, 80 k-points, bands at 139 k-points): 18 s on 16 vCPUs (Intel Xeon).", "r²SCAN single point with band energies, 2 runs (12 atoms, 80 k-points): 20 s (bands at 10 k-points) and 34 s (bands at 16 k-points) on 4 vCPUs (Intel Xeon).", "r²SCAN+SOC single point with band energies (12 atoms, 60 k-points, with a search for the band edges over many further k-points): 19 s on 16 vCPUs (Intel Xeon).", "Together these used 18 vCPU-minutes."]}}